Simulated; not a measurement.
{"formula": "Ca2ThSi8O20", "space_group": "I422", "property": "point defect", "of": {"defect": "Ca vacancy"}, "method": {"name": "DD-RSH-CAM supercell at one k-point, with the atoms held where r²SCAN left them after a search in PBEsol, and corrected for its size", "program": "VASP 6.6.1, with our DFT code for the band gap and the permittivities, and pydefect 0.10.1 for the correction"}, "notes": ["Charges from +2 to −2 were calculated, in a supercell of 124 atoms whose images lie 10.6 Å apart. There, at one mean-value k-point, away from Γ, VASP relaxed 37 defect structures with PBEsol, and then, with r²SCAN, the best at each charge that the defect held. A relaxation stops, often at its first step in the second functional, once it is predicted to gain under 4 meV more in the first or 8 meV in the second, and that gain is counted. One that runs out of steps may have up to 50 meV left. The size correction (after Kumagai and Oba) uses a static permittivity of 6.1 to 7.1 by axis.", "The remaining notes are on the crystal's structure and ground state.", "The gap in r²SCAN is typically 20 to 30% too narrow, by our tests."], "caution": "Some of these results are doubtful; see the notes after them.", "structure": {"cell": {"a": 7.478, "c": 15.041}, "sites": [["Ca", "4c", 0, 0.5, 0], ["Th", "2a", 0, 0, 0], ["Si", "16k", 0.1674, 0.2479, 0.6474], ["O", "8j", 0.2037, 0.7037, 0.25], ["O", "16k", 0.0485, 0.2463, 0.3733], ["O", "16k", 0.106, 0.2569, 0.9193]], "relaxed_in": "r²SCAN", "starting_structure": "a measured one from the Crystallography Open Database"}, "values": {"host_band_gap_eV": 9.36, "stable_charges": [0, -1, -2], "further_charges_may_be_stable": true, "transition_levels": [{"charges": "0/-1", "above_valence_band_eV": null, "below_conduction_band_eV": null}, {"charges": "-1/-2", "above_valence_band_eV": 3.85, "below_conduction_band_eV": 5.51}]}, "ground_state": {"method": "r²SCAN", "program": "our DFT code", "energy_above_hull_meV_per_atom": 0, "magnetic_order": "none"}, "notes_on_the_results": {"notes": ["VASP then ran DD-RSH-CAM on three of the defect's structures and on the perfect cell, with the atoms held. Those are the states that were stable in r²SCAN or might become so, and the hybrid hasn't tested any other charge. The valence-band top is the perfect cell's highest level, moved by r²SCAN's step from its k-point to the true top, and the gap of 9.4 eV is DD-RSH-CAM's by our DFT code. These values leave out spin–orbit coupling, which hardly changes the ground state's gap. DD-RSH-CAM's share of exact exchange falls from 100% at short range to 38% at long range, which is the inverse of the crystal's electronic permittivity, and is half way between at 0.3 Å. Where a band edge is made of f levels, DD-RSH-CAM's gap can be far too wide. In our tests of CeO₂ and ThO₂, whose f shells are empty, it is 5.0 and 7.3 eV, where HSE06 gives 3.6 and 6.1.", "As the Fermi level rises through the gap, the defect's charge goes from 0 to −1, then −2. (0/−1) isn't settled: at a charge of 0, a further hole may well be held like the one before it, but this method can't show by how much. (−1/−2) lies 3.85 eV above the valence-band top and 5.51 eV below the conduction-band bottom. It isn't known whether the defect can turn positive.", "Counting from the valence-band top, the study from r²SCAN's energies, in HSE06's gap of 6.8 eV, has (0/−1) not settled; (−1/−2) at 2.76 eV. That puts (−1/−2) 4.03 eV below HSE06's conduction-band bottom. That study's energy at a charge of −1 isn't plain r²SCAN's, whose self-interaction tends to spread a carrier. The trapped hole's energy is taken from its orbital, as calculated in the same structure without that carrier.", "At a charge of −2, its 8 nearest O (at first 2.33 to 2.71 Å away) move about 0.15 Å outwards. At a charge of −1, with one unpaired electron and 90% of the atoms' spin on one O, its 8 nearest O (at first 2.33 to 2.71 Å away) move by up to 0.3 Å outwards.", "At a charge of −1, DD-RSH-CAM leaves a force of 1.3 eV/Å, net of any in the perfect cell, on an atom, so that state might gain up to some tenths of an eV by relaxing. With self-interaction taken out, the study in r²SCAN traps a hole 2.76 eV from the valence-band top, at a charge of −1. Methods can differ by half an eV or more on such a carrier, even on one structure.", "At a charge of +1 and 0 at least one starting structure didn't settle, or rearranged the whole cell, and is left out. At a charge of 0 or above, the vacancy's holes can bond the anions around it in many ways. So further starting structures brought those anions together, or moved one towards the empty site. The most promising new structures, if any, were also relaxed in r²SCAN, and count where it finds them clearly lower. A still lower one isn't ruled out."], "on_the_method": {"known_error": "This sort of defect wasn't checked systematically, but donors' levels deeper than 0.1 eV were 0.4 eV from measured ones on average, and anion vacancies' 0.2 eV."}}, "run_times": {"this_property": ["Our DFT code, r²SCAN DFPT permittivity and Born charges with their ground state (31 atoms, 3×3×3 k-mesh, further k-points of its own for the field's response): 17 s on 16 vCPUs (AMD EPYC).", "Our DFT code, RPA@r²SCAN dielectric matrix at one q-point with its ground state (31 atoms, 4 k-points, 1,754 empty bands, 150 eV screening cutoff): 3.2 min on 16 vCPUs (Intel Xeon).", "Our DFT code, DD-RSH-CAM single point (31 atoms, 16 k-points): 67 s on 16 vCPUs (Intel Xeon).", "Our DFT code, r²SCAN single point (31 atoms, 3×3×3 k-mesh): 19 s on 4 vCPUs (AMD EPYC).", "Our DFT code, HSE06 single point (31 atoms, 16 k-points): 49 s on 16 vCPUs (AMD EPYC).", "Our DFT code, r²SCAN single point with band energies (31 atoms, 75 k-points, bands at 4 k-points): 32 s on 4 vCPUs (AMD EPYC).", "Our DFT code, r²SCAN DFPT Γ-point phonons, permittivity and Born charges with their ground state (31 atoms, 3×3×3 k-mesh, further k-points of its own for the field's response): 73 s on 16 vCPUs (AMD EPYC).", "pydefect, finite-size charge corrections, 45 runs: 2 to 6 s each on 4 vCPUs, summing to 2.4 min.", "Its runs, timed or not, include those on the perfect crystal, and the semilocal search for the defect's structures."]}}